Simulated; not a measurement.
{"formula": "Pd5In2Bi", "space_group": "I4/mmm", "property": "Bader charges", "method": {"name": "r²SCAN, with Bader's analysis of the density", "program": "our DFT code", "known_error": "In our tests on over 100 crystals, our DFT code's and VASP's mean charges of an element differed by 0.01 e in the median, and by about 0.3 e at most, in perchlorates, where our DFT code's match a calculation with all the electrons."}, "notes": ["Sites are numbered by element in the order of the structure's list, and are given only where an element's atoms differ by 0.05 e or more.", "A Bader charge is not an oxidation state: in a salt it's usually smaller, and in an alloy it also counts how the atoms share the space.", "Our own script averages the atoms' charges, and gives any maximum of the density on a bond between two like atoms of a non-metal or metalloid to those atoms.", "Electrons between the atoms, as in an electride, count as an atom's unless the density has a maximum there.", "The values leave out spin–orbit coupling."], "caution": "The crystal's structure or ground state is in some doubt; see the notes after the results.", "structure": {"cell": {"a": 4.692, "c": 12.743}, "sites": [["Pd", "2a", 0, 0, 0], ["Pd", "8g", 0, 0.5, 0.1291], ["In", "4e", 0, 0, 0.2377], ["Bi", "2b", 0, 0, 0.5]], "relaxed_in": "r²SCAN", "starting_structure": "a calculated one from the Alexandria database"}, "values": {"mean_charges_e": {"Pd": -0.38, "In": 0.7, "Bi": 0.5}, "charges_of_unlike_sites_e": {"Pd1": -0.22, "Pd2": -0.42}, "mean_basin_volumes_Å3": {"Pd": 17.7, "In": 15.8, "Bi": 20.3}}, "ground_state": {"method": "r²SCAN", "program": "our DFT code", "energy_above_hull_meV_per_atom": 100, "magnetic_order": "none"}, "notes_on_the_results": {"notes": ["The remaining notes are on the crystal's structure and ground state.", "The crystal's relaxation moved far from the starting structure."]}, "run_times": {"this_property": ["Our DFT code, r²SCAN single point with Bader charges (8 atoms, 800 k-points): 39 s on 4 vCPUs (Intel Xeon)."]}}